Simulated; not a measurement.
{"formula": "Ac2MnCrO6", "space_group": "Cmmm", "property": "relaxed structure and formation energy", "method": {"name": "r²SCAN+U (U = 1.7 eV on Mn and 1 eV on Cr)", "program": "dft", "known_error": "On oxides and halides with a U in our tests, it missed measured formation enthalpies by 0.03 eV per atom and volumes by 1% on average."}, "notes": ["A learned potential took the relaxation's first steps, and DFT finished it. No distortion of lower symmetry was looked for, except any that an order of spins or orbitals brings, so the crystal may be unstable against one.", "The values with spin–orbit coupling rest on a further run, with no atom moved and the spins started along c. All the others leave it out.", "The hull is built from a list of measured and predicted phases of these elements, in the same method. Most of those were relaxed by a learned potential and then loosely by DFT, which in a few left the potential's cell as it was.", "The energies of the metals with a U, and of O₂, F₂ and Cl₂, each have a shift that is fitted to measured formation enthalpies.", "A label such as O1 counts that element's sites, in the structure's order.", "The formation energy is relative to Mn's fitted energy, Cr's fitted energy, fcc Ac and O₂'s fitted energy.", "Our list of phases has no other structure of this formula, so none was compared.", "Actinium has no stable isotope, so this crystal is radioactive.", "r²SCAN+U can choose the wrong magnetic order, or give one to a crystal that really has none.", "With a U, an order of the d orbitals can distort a crystal far more than it really does."], "caution": "Some of these results are doubtful; see the notes after them.", "structure": {"cell": {"a": 7.743, "b": 8.127, "c": 3.946}, "sites": [["Mn", "2a", 0, 0, 0], ["Cr", "2b", 0.5, 0, 0], ["Ac", "4f", 0.25, 0.25, 0.5], ["O", "2c", 0.5, 0, 0.5], ["O", "2d", 0, 0, 0.5], ["O", "4g", 0.245, 0, 0], ["O", "4i", 0, 0.2578, 0]], "relaxed_in": "r²SCAN+U (U = 1.7 eV on Mn and 1 eV on Cr)", "before_relaxation": {"source": "a calculated one from the Alexandria database", "space_group": "P4/mmm", "cell": {"a": 5.656, "c": 3.997}, "sites": [["Mn", "1a", 0, 0, 0], ["Cr", "1c", 0.5, 0.5, 0], ["Ac", "2e", 0, 0.5, 0.5], ["O", "1b", 0, 0, 0.5], ["O", "1d", 0.5, 0.5, 0.5], ["O", "4j", 0.25, 0.25, 0]]}}, "values": {"formation_energy_eV_per_atom": -3.077, "energy_above_hull_meV_per_atom": 32, "band_gap_eV": 0.0, "states_at_fermi_level_per_eV_per_atom": 0.04, "unenhanced_sommerfeld_coefficient_mJ_per_K2_per_mol_of_atoms": 0.1, "density_g_per_cm3": 8.79, "volume_Å3_per_atom": 12.41, "magnetic_order": "antiferromagnetic", "kind_of_order_is_decided_in_this_method": false, "net_moment_μB_per_formula_unit": 0.0, "formation_energy_with_spin_orbit_eV_per_atom": -3.071, "band_gap_with_spin_orbit_eV": 0.0, "states_at_fermi_level_with_spin_orbit_per_eV_per_atom": 0.04, "dimensions_of_bonding": 3, "is_polar": false, "nearest_neighbours_Å": {"Mn–O": 1.9, "Cr–O": 1.97, "Ac–O": 2.76}, "neighbours": {"Mn": "6 O (2 at 1.90, 2 at 1.97 and 2 at 2.10 Å) [MnO₆ octahedron, uneven bonds]", "Cr": "6 O at 1.97 Å [CrO₆ octahedron]", "Ac": "12 O (4 at 2.76, 4 at 2.81 and 4 at 2.83 Å) [AcO₁₂ cuboctahedron]", "O1": "2 Cr at 1.97 Å (180° apart) and 4 Ac at 2.81 Å", "O2": "2 Mn at 1.97 Å (180° apart) and 4 Ac at 2.81 Å", "O3 and O4": "1 Mn at 1.90 to 2.10 Å, 1 Cr at 1.97 Å (Mn–O–Cr 180°) and 4 Ac at 2.76 to 2.83 Å"}, "shortest_distances_of_other_pairs_Å": {"Mn–Ac": 3.43, "Cr–Ac": 3.43, "Mn–Cr": 3.87, "Ac–Ac": 3.87, "Mn–Mn": 3.95, "Cr–Cr": 3.95}, "lowest_mixture_of_other_formulas": [{"formula": "AcMnO3", "space_group": "R-3c", "share_of_atoms": 0.5, "formation_energy_eV_per_atom": -3.02, "structure_is_by_analogy": true}, {"formula": "AcCrO3", "space_group": "Pnma", "share_of_atoms": 0.5, "formation_energy_eV_per_atom": -3.197, "structure_is_by_analogy": true}], "energy_above_that_mixture_meV_per_atom": 32}, "notes_on_the_results": {"notes": ["The states at the Fermi level are averaged over about 0.1 eV. Its bands overlap so little that this average may be what gives it most of them, so they and the Sommerfeld coefficient are only rough.", "The crystal's relaxation began in space group P4/mmm with 10 atoms in the primitive cell, and didn't keep that symmetry.", "Through its 6 O, Mn shares faces with 8 Ac, and corners with 2 Mn (Mn–O–Mn 180°) and 4 Cr. Through its 6 O, Cr shares faces with 8 Ac, and corners with 4 Mn and 2 Cr (Cr–O–Cr 180°). Through its 12 O, Ac shares faces with 4 Mn, 4 Cr and 6 Ac, and corners with 12 Ac.", "The magnetic order is undecided, since the lowest states are too close to rank with confidence.", "Against the structure on which the magnetic orders were first compared, the lowest one's relaxation strains the crystal by up to 2.4% and shifts atoms by up to 0.06 Å.", "The magnetic order is in doubt, since the runs that ranked the orders may have filled the orbitals differently.", "Occupations of the d shells' natural orbitals, out of 1 for each spin, with U = 1 eV on Cr and 1.7 eV on Mn: Mn, majority 0.99 × 3, 0.95, 0.47 and minority 0.23, 0.17, 0.10, 0.09, 0.07; Cr, majority 0.98 × 3, 0.34, 0.28 and minority 0.24, 0.23, 0.10 × 3.", "The electrons with a U may settle in several states, and this is the lowest that a search found in this cell. The orbitals with a U have less symmetry than the starting structure, and the atoms were free to follow.", "It has no gap, as the valence and conduction bands overlap, by at least 0.16 eV.", "With spin–orbit coupling it has no gap, as the valence and conduction bands overlap by at least 0.16 eV. Without it there is none, as they overlap by at least 0.16 eV. The two overlaps come from different k-points, so a change in them needn't all be the coupling's.", "The crystal comes out as a metal with its U, which suits insulators: a U favours moments, and an order of charges or orbitals that would open a gap can be missed."]}, "run_times": {"relaxation_and_ground_state": ["The learned potential PET-OMat, first guess at the structure, which DFT may not use (10 atoms): 6 s on 4 vCPUs (AMD EPYC).", "r²SCAN+U single point, 22 runs (spin-polarised): from 26 s (10 atoms, 72 k-points) to 2.6 min (20 atoms, 72 k-points, light settings) on 4 vCPUs (Intel Xeon), summing to 23 min.", "r²SCAN+U single point, 6 runs (spin-polarised): from 30 s (40 atoms, 36 k-points, light settings) to 8.8 min (40 atoms, 256 k-points) on 16 vCPUs (Intel Xeon), summing to 15 min.", "r²SCAN+U search for the lowest filling of the orbitals, 3 runs (spin-polarised, light settings): from 24 s (20 atoms, 12 k-points) to 43 s (10 atoms, 36 k-points) on 4 vCPUs (Intel Xeon), summing to 1.7 min.", "r²SCAN+U relaxation, 9 runs (spin-polarised): from 54 s (10 atoms, 300 k-points, 5 steps) to 10 min (40 atoms, 5×5×5 k-mesh, 6 steps) on 16 vCPUs (Intel Xeon), summing to 43 min.", "r²SCAN+U single point with band energies, 3 runs (20 atoms, 512 k-points, spin-polarised): from 1.8 min (bands at 6 k-points) to 1.9 min (bands at 14 k-points) on 16 vCPUs (Intel Xeon), summing to 5.6 min.", "r²SCAN+U single point with density of states (20 atoms, 72 k-points, 576-point k-mesh for the density of states, spin-polarised): 53 s on 16 vCPUs (Intel Xeon).", "r²SCAN+U+SOC single point with density of states (20 atoms, 72 k-points, 576-point k-mesh for the density of states): 8.4 min on 16 vCPUs (AMD EPYC).", "r²SCAN+U+SOC single point with band energies (20 atoms, 72 k-points, bands at 14 k-points): 4.4 min on 16 vCPUs (Intel Xeon).", "Together these used 22 vCPU-hours."]}}